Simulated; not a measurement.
{"formula": "MgCu6Zn6", "space_group": "Immm", "property": "optical response and colour of a metal", "method": {"name": "r²SCAN", "program": "dft", "known_error": "In our tests on 21 metals, its reflectance near 633 nm missed the measured one by 4 percentage points in the median, but by 19 to 28 in copper, TiN and AuAl₂, and in an earlier test by 38 in VN."}, "notes": ["The spectrum is that of independent particles, without local fields or spin–orbit coupling. The free electrons' damping isn't calculated, but taken as 0.1 eV. The transitions between bands are smeared by 0.1 eV, and their lifetimes, which would smooth peaks and dips, are left out.", "A reflectance is a flat surface's at normal incidence, and the colour is that of its mirror reflection in daylight. They and ε are means over polarisations. The film is free-standing and has that mean ε, and the sunlight is AM1.5G. The sphere is far smaller than the wavelength, and a value for a range is a mean over photon energy.", "r²SCAN puts the filled d bands of Cu too high, so any transitions from them begin too low, in a true metal by some tenths of an eV.", "The lowest plasmon is taken as the first energy at which ε₁ rises through zero with an ε₂ under 2, or under 5 if that zero is sharp. The strongest peak of energy loss can lie far higher. Over 8 eV ε₁ often grazes zero, so the plasmon can be many eV wide, and another zero could have counted. Its energy hasn't been tested against measurement."], "values": {"unscreened_plasma_energy_of_free_electrons_eV": 6.84, "least_unscreened_plasma_energy_over_polarisations_eV": 6.56, "polarisation_of_plasmon_and_onset": "none, as they are those of the mean ε", "lowest_plasmon_eV": 12.11, "interband_onset_eV": null, "reflectance_percent": {"450 nm": 73, "550 nm": 79, "633 nm": 77, "650 nm": 77}, "permittivity_at_633_nm": {"ε1": -23, "ε2": 23}, "interband_ε2": {"0.5 eV": 64, "0.75 eV": 42, "1 eV": 46, "1.25 eV": 37, "1.5 eV": 33, "2 eV": 22, "3 eV": 8.2, "5 eV": 4.3}, "plasmonic_quality_−ε1/ε2_at_633_nm": 0.98, "colour_CIELAB": {"L*": 91, "a*": -2, "b*": 4, "C*": 4}, "sunlight_absorbed_by_an_opaque_piece_percent": 22, "daylight_through_a_10_nm_film_percent": 19, "width_of_hyperbolic_range_eV": 0.0, "absorption_of_a_small_sphere_in_water_um2_per_um3": {"400 to 700 nm": 12, "700 to 1350 nm": 2.7}, "mean_interband_ε2_from_800_to_2500_nm": 42}, "structure": {"cell": {"a": 4.919, "b": 8.368, "c": 8.523}, "sites": [["Mg", "2a", 0, 0, 0], ["Cu", "4h", 0, 0.2717, 0.5], ["Cu", "8k", 0.25, 0.25, 0.25], ["Zn", "4g", 0, 0.3414, 0], ["Zn", "4i", 0, 0, 0.3473], ["Zn", "4j", 0.5, 0, 0.1943]], "relaxed_in": "r²SCAN", "starting_structure": "a calculated one from the Alexandria database"}, "ground_state": {"method": "r²SCAN", "program": "dft", "energy_above_hull_meV_per_atom": 28, "magnetic_order": "none"}, "notes_on_the_results": {"notes": ["The free electrons' plasma energy is 6.84 eV (6.7 along a, 7.2 along b and 6.6 along c). With the transitions between bands, the lowest plasmon lies at 12.11 eV, where the mean ε₁ rises through zero and ε₂, with the free electrons' part, is 1.2.", "The mean ε₂ of the transitions between bands is already over 1 at 0.3 eV, the lowest energy that is looked at, so no onset is given. A clear window, in which it stays under 1 just above the plasmon, is looked for only where the plasmon lies under 5 eV.", "At 633 nm, depending on the polarisation, it reflects 80% along a, 77% along b and 73% along c, a contrast of 7 points.", "The absorption of a small sphere of it in water has no strong, clear peak between 0.5 and 5 eV, but rises to 124 μm² per μm³ by 5 eV. The sphere's plasmon needs ε₁ near −3.5 and a small ε₂."]}, "run_times": {"this_property": ["r²SCAN single point with independent-particle optics (13 atoms, 360 k-points, 155 bands, k·p interpolation between the k-points): 3.1 min on 4 vCPUs (AMD EPYC)."]}}